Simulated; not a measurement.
{"step": "CH3NC* → CH3N* + C*", "face": "RuAl(100)", "about": "Part of a network of reactions for the thermal atomic layer deposition of RuAl on itself. The slab was cut from the crystal at rev-vdW-DF2's lattice (a = 2.993 Å), and is 8.8 Å thick, with its lowest 57% of atoms held and Al outermost. In rev-vdW-DF2 it had the lowest surface energy of 8 endings of 5 low-index faces that aren't polar, each in its smallest cell, at chemical potentials midway between those of the film's equilibria with its two neighbouring solids. In rev-vdW-DF2's tests of this slab with Cl, CO and an adatom, a finer k-mesh than the energies' moved an energy of adsorption by up to 0.02 eV (0.9%), a wider cell (where the site was the same) by 0.02 eV (0.9%), and more held layers by 0.02 eV (1.2%), where the percentages are of those energies' mean size.", "method": "Plane-wave PAW DFT in our DFT code. rev-vdW-DF2 made the structures and vibrations, from starts that learned potentials proposed, and r²SCAN+rVV10, optB88-vdW and RPBE are single points on those structures. optB88-vdW is close kin to rev-vdW-DF2, so their agreement shows little, and RPBE has no dispersion, so it binds large fragments too weakly. A star marks what is adsorbed. Each fragment is alone in its cell on a clean face, where a film that grows is crowded and rough. Energies are electronic, with no zero-point energy unless they say so. The slab is Al48Ru36, with its lowest 48 atoms held, in a cell of 1.07 nm² by 25 Å, with a dipole correction. Its k-mesh is 2×2 shifted for structures and 3×3 for energies, which are extrapolated from a Gaussian smearing of 0.2 eV. Each energy had a search for lower electronic states. rev-vdW-DF2's also tested for a magnet, and the other methods have spin only where it found one. Wavenumbers are with the slab held still, so by the reduced mass the stretch of a bond to one of its atoms is too low, by up to about half where that atom is much the lighter. Reactants and products are each at their lowest found, and apart, from runs that aren't among those timed here. Atoms count as bonded within 1.22 times the sum of their covalent radii plus 0.1 Å, and hollows of different stacking aren't told apart.", "search": "The learned potential PET-MAD began 18 scans and 40 guesses with the bonds half made, and refined the lowest, which it also tried at 24 other places. Another learned potential climbed from 32 copies of the lowest tops. DFT tried 1 of the lowest paths, and a lower one may exist. Moves between sites and conformers are taken to be faster than the step. One calculator jumped between all these structures, which is the likely cause of any warning on its trajectory's energy.", "known_errors": ["Against 15 barriers of small molecules on Ru, Rh, Ir and NiAl, derived from measurements (three are those of functionals that match molecular beams, one of them RPBE), the mean absolute error was 0.41 eV (46% of the mean size) in rev-vdW-DF2, 0.50 (55%) in r²SCAN+rVV10, 0.35 (39%) in optB88-vdW and 0.16 (18%) in RPBE. On average rev-vdW-DF2 put the 7 from the gas 0.56 eV (77%) too low, the 5 splittings on the surface 0.29 eV (31%) too low and the 3 recombinations 0.28 eV (22%) too high. In rev-vdW-DF2, 29 differences between them of over 0.2 eV (0.87 on average) were 58% off, and 86% had the right sign. So rev-vdW-DF2 missed our pass mark (0.2 eV and 25%, with differences under 50% off and 85% right in sign). RPBE met it. Trends between faces are barely tested. No measured case had a halogen, a precursor or a large ligand, or was on Mo or a silicide.", "A random 162 steps were searched again on PET-MAD alone, about three times as hard and from another seed. In rev-vdW-DF2 its top was over 0.1 eV lower (about 14% of a typical barrier) in 24, and that much higher in 11. Only 10 of the lower ones were converged saddles that lead to the products, and those were at most 0.5 eV lower.", "As a test of the program alone, VASP made r²SCAN+rVV10 single points on the same structures for 1099 steps of smaller fragments without spin. Its barriers differed from our DFT code's by a mean 0.004 eV (0.6% of their mean size), and by at most 0.03."], "outcome": "The top is a saddle that was converged on DFT's forces, with a negative curvature along its mode. DFT relaxations from its two sides gave the structures before and after it. Those could stop at 0.05 eV/Å, so either may be a shelf and no true minimum.", "top_above_the_reactants_eV": {"rev-vdW-DF2": 1.29, "r²SCAN+rVV10": 1.34, "optB88-vdW": 1.21, "RPBE": 1.31, "range": "0.13 eV, 10% of their mean size (0.13 eV without RPBE)"}, "reaction_energy_eV": {"rev-vdW-DF2": 0.48, "r²SCAN+rVV10": 0.47, "optB88-vdW": 0.4, "RPBE": 0.46, "range": "0.08 eV, 18% of their mean size (0.08 eV without RPBE)", "signs": "agree"}, "rates": {"about": "By transition-state theory, at kT/h over the highest in free energy of the top and the two sides, with no tunnelling, diffusion or count of equivalent paths. Where two fragments meet, a constant is per site, and is to be multiplied by both coverages. The adsorbate's atoms vibrate harmonically on a rigid slab, with imaginary modes and those under 50 cm⁻¹ raised to that, which understates the entropy of what is loosely bound.", "°C": [200, 300, 400], "forward": {"rev-vdW-DF2_zero_point_change_to_the_top_eV": -0.07, "rev-vdW-DF2_prefactor_over_the_top_at_300_°C_per_s": "2.1e+13", "log10_rate_constant_per_s": {"rev-vdW-DF2": [0.2, 2.5, 4.2], "r²SCAN+rVV10": [-0.3, 2.1, 3.8], "optB88-vdW": [1.0, 3.2, 4.8], "RPBE": [0.0, 2.3, 4.0], "range": [1.3, 1.1, 1.0], "range_without_RPBE": [1.3, 1.1, 1.0]}}, "backward": {"rev-vdW-DF2_zero_point_change_to_the_top_eV": -0.01, "rev-vdW-DF2_prefactor_over_the_top_at_300_°C_per_s": "1.5e+13", "log10_rate_constant_per_s": {"rev-vdW-DF2": [4.6, 6.1, 7.2], "r²SCAN+rVV10": [3.9, 5.6, 6.7], "optB88-vdW": [4.6, 6.1, 7.2], "RPBE": [4.2, 5.8, 6.9], "range": [0.7, 0.5, 0.5], "range_without_RPBE": [0.7, 0.5, 0.5]}}}, "in_rev-vdW-DF2": {"apart": {"CH3NC*": "C to 4 Al and 1 Ru; N to 2 Al", "CH3N*": "N to 2 Al", "C*": "C to 4 Al and 1 Ru"}, "along_the_path": {"before": {"eV_against_the_top_on_the_structures_mesh": -1.33, "parting_C1–N2_Å": 1.46, "bonded": "C to 4 Al and 1 Ru; N to 2 Al"}, "top": {"eV_against_the_top_on_the_structures_mesh": 0.0, "parting_C1–N2_Å": 2.44, "bonded": "C to 4 Al and 1 Ru; N to 2 Al"}, "after": {"eV_against_the_top_on_the_structures_mesh": -0.25, "parting_C1–N2_Å": 3.4, "bonded": "C to 2 Al and 2 Ru; N to 2 Al"}}, "at_the_top": {"bonds_to_the_slab_Å": {"C1–Al(s)": [1.93, 1.93, 2.52, 2.52], "C1–Ru(s)": [2.12], "N2–Al(s)": [1.89, 1.89]}, "own_bonds_Å": {"N2–C3": 1.45, "C3–H4": 1.1, "C3–H5": 1.1, "C3–H6": 1.12}, "bader_charge_e": -3.05, "bader_charges_e": {"C1": -1.75, "N2": -1.6, "C3": 0.34, "H4": -0.01, "H5": -0.0, "H6": -0.04}, "work_function_eV": {"clean": 3.36, "with_it": 3.71}, "d_band_centre_of_the_bonded_atoms_when_clean_eV": -1.24, "largest_move_of_a_slab_atom_Å": 0.22, "wavenumbers_cm-1": "103i 69i 150 226 277 372 386 487 688 1032 1089 1106 1375 1411 1440 2760 2913 2952", "structure_Å": "C1 0.00 0.00 0.68; N2 1.93 -1.29 1.43; C3 2.47 -1.65 2.73; H4 2.88 -0.79 3.27; H5 1.70 -2.12 3.37; H6 3.29 -2.40 2.64; Ru(s) 0.51 -0.34 -1.35; Al(s) -1.65 -0.86 0.16; Al(s) 0.16 1.85 0.16; Al(s) 2.47 0.02 0.18; Al(s) 0.93 -2.29 0.18"}}, "run_times": ["a search for a fragment's poses with the learned potential PET-MAD (90 atoms): 434 s on 16 vCPUs (AMD EPYC).", "a search for a step's saddles with the learned potential PET-MAD (90 atoms): 451 s on 16 vCPUs (AMD EPYC).", "rev-vdW-DF2 search for a saddle and its ends in our DFT code, with the learned potential PET-MAD choosing the steps (90 atoms): 615 s on 16 vCPUs (AMD EPYC).", "rev-vdW-DF2 relaxation of a slab in our DFT code (84 atoms): 28 s on 16 vCPUs (AMD EPYC).", "rev-vdW-DF2 single point on a slab in our DFT code, with a search for lower electronic states, 3 runs (84 to 90 atoms): 19 to 315 s each on 16 vCPUs (AMD EPYC).", "r²SCAN+rVV10 single point on a slab in our DFT code, with a search for lower electronic states, 2 runs (84 to 90 atoms): 89 to 163 s each on 16 vCPUs (AMD EPYC).", "optB88-vdW single point on a slab in our DFT code, with a search for lower electronic states, 2 runs (84 to 90 atoms): 42 to 69 s each on 16 vCPUs (AMD EPYC).", "RPBE single point on a slab in our DFT code, with a search for lower electronic states, 2 runs (84 to 90 atoms): 21 to 43 s each on 16 vCPUs (AMD EPYC).", "searches for saddles and their ends with a learned potential, and not DFT (90 atoms): 9 s on one shared H100.", "rev-vdW-DF2 force constants of an adsorbate by finite differences in our DFT code (90 atoms): 641 s on 16 vCPUs (AMD EPYC)."]}